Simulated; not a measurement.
{"formula": "BaAg2CuV2O8", "space_group": "P-1", "property": "vacancy", "of": {"defect": "Ba vacancy", "charge": 0}, "method": {"name": "r²SCAN supercell, relaxed in a fixed cell", "program": "dft", "known_error": "In 25 pure metals the vacancy's energy was 0.3 eV from the measured one on average and up to 1.1 eV off, and five vacancies other than O's in compounds with a gap were 0.2 to 1.1 eV too low; no alloy or metallic compound was checked, and of magnetic compounds only two oxides, whose O vacancies were 0.3 and 0.9 eV too high."}, "notes": ["It is in an antiferromagnetic supercell of 112 atoms that repeats every 10.8 Å.", "In the compound the chemical potential of Ba is at most its element's, and wherever it is lower, the vacancy costs less by as much.", "Only the neutral defect was calculated, though in a crystal with a gap a charged one may cost less.", "The remaining notes are on the crystal's structure and ground state.", "r²SCAN binds monovalent Cu in oxides too weakly against divalent Cu and the metal, by about 0.1 eV for each Cu atom in our test against measurement. So it makes Cu₂O unstable against CuO and Cu, though the real one is stable.", "r²SCAN can choose the wrong magnetic order, or give one to a crystal that really has none."], "caution": "Some of these results are doubtful; see the notes after them.", "values": {"formation_energy_with_its_atom_put_in_its_element_eV": 9.13, "the_same_with_no_atom_moved_eV": 10.33, "element_as": "bcc Ba (space group Im-3m)", "change_of_net_moment_muB": null}, "structure": {"cell": {"a": 5.396, "b": 5.629, "c": 14.25, "alpha": 95.94, "beta": 90.85, "gamma": 117.09}, "sites": [["Ag", "2i", 0.2887, 0.5939, 0.0906], ["Ag", "2i", 0.3328, 0.6789, 0.5906], ["Ba", "2i", 0.0527, 0.0715, 0.7521], ["Cu", "1a", 0, 0, 0], ["Cu", "1b", 0, 0, 0.5], ["V", "2i", 0.3344, 0.6741, 0.3723], ["V", "2i", 0.3713, 0.7428, 0.875], ["O", "2i", 0.0746, 0.7512, 0.4153], ["O", "2i", 0.1831, 0.4551, 0.9242], ["O", "2i", 0.2586, 0.3542, 0.3902], ["O", "2i", 0.2811, 0.992, 0.9171], ["O", "2i", 0.2692, 0.1498, 0.1071], ["O", "2i", 0.2848, 0.6697, 0.7583], ["O", "2i", 0.3344, 0.0931, 0.5786], ["O", "2i", 0.3484, 0.7085, 0.2558]], "relaxed_in": "r²SCAN", "starting_structure": "a calculated one from the Materials Project"}, "ground_state": {"method": "r²SCAN", "program": "dft", "energy_above_hull_meV_per_atom": 13, "magnetic_order": "antiferromagnetic"}, "notes_on_the_results": {"notes": ["Relaxing moves the nearest atoms: 10 O by between 0.04 Å inwards and 0.35 Å outwards.", "It has no net moment. A state with another net moment lies within 0.01 eV of this one, so its moment is unsure. The crystal's gap in r²SCAN is 1.15 eV, and the vacancy leaves 2.0 empty states about 0.2 eV above the valence band. Further empty levels lie down to about 0.2 eV under the conduction band.", "Many real oxides, nitrides and halides trap a hole on one or two anions beside a cation's vacancy, and a functional without exact exchange tends to spread it. So such a vacancy's empty levels may lie much deeper in the gap, and nothing here shows that it is a shallow acceptor.", "A learned potential (PET-OMat) gave DFT its first guess, and found no other low minimum by pushing the atoms around this vacancy. From the undistorted crystal, DFT reached the same energy. Four further starting structures for DFT had a new bond between two of the vacancy's anions. Those gave no clearly lower form. The potential also relaxed nearby atoms of other elements into the empty site. Only its lowest result was a further starting structure for DFT, with one Ag moved in from 4.0 Å away. That gave no clearly lower form. No run began with a new bond between the anions around the site that the Ag left, which might lower the form with the moved Ag. Also relaxed: the same site from a starting structure with another element's atom in the empty site, 0.02 eV higher (its largest move is Ag's 3.93 Å and its shortest new contact is Ag–O at 2.46 Å); the same site from a starting structure with bonded anions, 1.53 eV higher (its largest move is O's 1.51 Å and its shortest new contact is O–O at 1.45 Å); the same site from a starting structure with bonded anions, 1.98 eV higher (its largest move is O's 1.62 Å and its shortest new contact is O–O at 1.44 Å); the same site from a starting structure with bonded anions, 2.33 eV higher; the same site from a starting structure with bonded anions, 2.89 eV higher.", "The remaining notes are on the crystal's structure and ground state.", "Without a U, the gap in r²SCAN of a compound with moments on an open d shell can be several times too narrow."]}, "run_times": {"this_property": ["The learned potential PET-OMat, relaxations of a supercell with a vacancy (111 atoms, 1 defect position): 4.7 min on 16 vCPUs (Intel Xeon).", "r²SCAN relaxation in a fixed cell, 7 runs (4 k-points, spin-polarised): from 1.8 min (112 atoms, 6 steps) to 5.8 min (111 atoms, 22 steps) on 16 vCPUs (AMD EPYC), summing to 24 min.", "r²SCAN single point, 5 runs (spin-polarised): from 36 s (56 atoms, 36 k-points) to 5.7 min (111 atoms, 18 k-points) on 16 vCPUs (AMD EPYC), summing to 11 min.", "r²SCAN single point (56 atoms, 8 k-points, spin-polarised): 90 s on 4 vCPUs (Intel Xeon Platinum 8488C).", "r²SCAN relaxation in a fixed cell (111 atoms, 4 k-points, spin-polarised, 10 steps): 3.6 min on 16 vCPUs (Intel Xeon).", "r²SCAN single point (111 atoms, 4 k-points, spin-polarised): 17 min on 4 vCPUs (Intel Xeon).", "r²SCAN single point (111 atoms, 18 k-points, spin-polarised): 26 min on 16 vCPUs (Intel Xeon).", "Together these used 20 vCPU-hours.", "Its runs, timed or not, include those on the perfect crystal, but not any shared ones behind its element's energy.", "Besides those, the learned potential PET-OMat, relaxations with an atom of another element moved into the empty site: 15 min on 16 vCPUs (Intel Xeon), for 64 vacancies at once."]}}